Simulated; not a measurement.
{"formula": "Pd2Pt6B", "space_group": "Fm-3m", "property": "plasma frequency and Fermi velocity", "method": {"name": "r²SCAN", "program": "The DFT code and BoltzTraP2 26.3.1", "known_error": "In our tests on 28 metals, its plasma frequencies missed the measured ones by 13% in the median and were mostly too high, most of all in the magnets Fe and FeSn, at 1.7 and 2.6 times the measured."}, "notes": ["BoltzTraP2 interpolated the bands from 2456 irreducible k-points. The sums over the Fermi surface are at 300 K, without spin–orbit coupling. The plasma frequency is Drude's, unscreened. All electrons are taken to have one mean free path λ, which isn't calculated. Correlations that make electrons heavier are left out."], "structure": {"cell": {"a": 8.066}, "sites": [["Pd", "8c", 0.25, 0.25, 0.25], ["Pt", "24e", 0.2577, 0, 0], ["B", "4a", 0, 0, 0]], "relaxed_in": "r²SCAN", "starting_structure": "a calculated one from the Alexandria database"}, "values": {"plasma_frequency_eV": 5.58, "rms_fermi_velocity_1e5_m_per_s": 3.71, "resistivity_times_mean_free_path_1e-16_ohm_m2": 6.9}, "ground_state": {"method": "r²SCAN", "program": "dft", "energy_above_hull_meV_per_atom": 29, "magnetic_order": "none"}, "notes_on_the_results": {"notes": ["On their own k-mesh, these sums have 1.26 states per eV and atom at the Fermi level."]}, "run_times": {"this_property": ["r²SCAN single point with band energies, 3 runs (9 atoms, 7×7×7 k-mesh): from 10 s (bands at 29 k-points) to 20 s (bands at 145 k-points) on 4 vCPUs (AMD EPYC), summing to 44 s.", "r²SCAN single point with band energies, 10 runs (9 atoms, 7×7×7 k-mesh): from 10 s (bands at 364 k-points) to 17 s (bands at 819 k-points) on 16 vCPUs (AMD EPYC), summing to 2.4 min.", "BoltzTraP2, band interpolation and Boltzmann transport, 6 runs (9 atoms, 15 bands): from 11 s (145 irreducible k-points) to 90 s (2,456 irreducible k-points) on 4 vCPUs (Intel Xeon), summing to 2.8 min.", "Together these used 52 vCPU-minutes."]}}